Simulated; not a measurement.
{"title": "Ag dissolved in CoSi₂", "series": ["Ag in silicides, between the sites", "Ag in silicides, on a metal's site", "Ag in silicides, on a non-metal's site", "Guests in CoSi₂, between the sites", "Guests in CoSi₂, on the Co site", "Guests in CoSi₂, on the Si site"], "method": "Plane-wave PAW DFT in our DFT code, in a neutral periodic cell of the ideal crystal, of fixed size, at 0 K, with no zero-point energy or spin–orbit coupling. The learned potential PET-OMat-S 1.0 proposed starting structures, and gives none of the values. r²SCAN relaxed them with quicker settings: a 2×2×2 k-mesh, a smearing of 0.2 eV, coarser grids, larger cores for a host's late metals, and plane waves that fade out around 390 eV. r²SCAN's energies are single points at those structures, on a 5×5×5 mesh (interpolated from a coarser one) with that cutoff at 510 eV and a search for lower electronic and magnetic states, and are extrapolated from a smearing of 0.1 eV to none. PBEsol, RPBE and optB86b-vdW gave single points on the coarse mesh, with spin only where r²SCAN has moments and with those structures stretched to each one's own lattice, and take r²SCAN's correction for the mesh.", "definitions": "A solution energy is that of putting one guest atom in the crystal, and is positive where that costs energy. The guest comes from face-centred cubic Ag. A removed host atom goes to a reservoir at either of two limits. Each is where the host meets that pure element (hexagonal close-packed Co; diamond-cubic Si) or, if that comes first, where the other element's vacancies cost nothing. Each method has its own limits, which are named as in r²SCAN. These are outer bounds, which ignore antisites, the host's other compounds and any that the guest would form. A relaxation volume is by how much the defect would swell a free crystal, from the cell's pressure. The strain energy is roughly what that swelling would take off the solution energy, and hasn't been taken off. A route's highest saddle includes the making of any vacancy, and so is its activation energy in equilibrium, along its easiest direction. Routes and sites that aren't listed aren't compared, and may be lower.", "known_errors": "These solution energies haven't been checked against measurements. Interstitials' barriers in compounds haven't been checked against measurements. In compounds, activation energies were on average 51% off the measured ones, and 9 of 10 were too high. That misses our mark for the values. In tests, a final mesh 1.6 times as dense moved 9 solution energies by 0.03 eV on average (0.9% of their size, and 0.06 eV at most). Cells of twice the size moved 15 solution energies by 0.05 eV on average (1.4% of their size, and 0.19 eV at most). VASP in our DFT code's place moved 9 solution energies by 0.01 eV on average (0.3% of their size, and 0.03 eV at most).", "doubts": ["Some of these results are doubtful; see the notes after them."], "host": {"name": "CoSi₂", "structure": "fluorite", "space_group": "Fm-3m (225)", "r²SCAN lattice constants, Å": [5.316, 5.316, 5.316], "r²SCAN bulk modulus, GPa": 197, "supercell": "192 sites, at least 15.04 Å from their images", "formation energy, eV per atom": {"r²SCAN": -0.41, "PBEsol": -0.58, "RPBE": -0.41, "optB86b-vdW": -0.45}, "r²SCAN mean Bader charges, e": {"Co": -1.16, "Si": 0.58}, "r²SCAN chemical potentials, in eV from the pure elements'": {"Co-rich": {"Co": 0.0, "Si": -0.62}, "Si-rich": {"Co": -1.23, "Si": 0.0}}}, "sites": {"on the Co site": {"solution energy, eV": {"against pure Co": {"r²SCAN": 2.85, "PBEsol": 2.89, "RPBE": 2.85, "optB86b-vdW": 2.91}, "Co-rich": {"r²SCAN": 2.85, "PBEsol": 2.89, "RPBE": 2.85, "optB86b-vdW": 2.91}, "Si-rich": {"r²SCAN": 1.62, "PBEsol": 1.15, "RPBE": 1.61, "optB86b-vdW": 1.57}}, "agreement": "r²SCAN, PBEsol, RPBE and optB86b-vdW put its value against pure Co from 2.85 to 2.91 eV, a spread of 2% of r²SCAN's value.", "in r²SCAN": {"guest's nearest atoms' distances, Å": {"Si": [2.5, 2.5, 2.5, 2.51, 2.51, 2.51, 2.51, 2.51]}, "guest's Bader charge, e": -0.95, "guest's Bader volume, Å³": 18.2, "guest's moment, μB": 0.0, "relaxation volume, Å³": 11.7, "those distances in the perfect crystal, Å": {"Si": [2.3, 2.3, 2.3, 2.3, 2.3, 2.3, 2.3, 2.3]}, "guest's distance from the site, Å": 0.0, "largest move of a host atom, Å": 0.21, "strain energy of the fixed cell, eV": 0.03, "atoms around the guest (x y z from it, Å)": "Si 1.45 -1.45 -1.44; Si 1.44 1.45 -1.44; Si -1.45 1.45 -1.44; Si 1.44 -1.45 1.45; Si -1.45 1.44 1.45; Si -1.45 -1.44 1.45; Si -1.45 -1.45 -1.44; Si 1.45 1.45 1.45"}}, "on the Si site": {"solution energy, eV": {"against pure Si": {"r²SCAN": 2.79, "PBEsol": 2.7, "RPBE": 2.5, "optB86b-vdW": 2.47}, "Co-rich": {"r²SCAN": 2.17, "PBEsol": 1.84, "RPBE": 1.88, "optB86b-vdW": 1.8}, "Si-rich": {"r²SCAN": 2.79, "PBEsol": 2.7, "RPBE": 2.5, "optB86b-vdW": 2.47}}, "agreement": "r²SCAN, PBEsol, RPBE and optB86b-vdW put its value against pure Si from 2.47 to 2.79 eV, a spread of 11% of r²SCAN's value.", "in r²SCAN": {"guest's nearest atoms' distances, Å": {"Co": [2.41, 2.41, 2.41, 2.41], "Si": [2.71, 2.72, 2.72, 2.72, 2.72, 2.73]}, "guest's Bader charge, e": -0.12, "guest's Bader volume, Å³": 15.8, "guest's moment, μB": 0.0, "relaxation volume, Å³": 7.7, "those distances in the perfect crystal, Å": {"Co": [2.3, 2.3, 2.3, 2.3], "Si": [2.66, 2.66, 2.66, 2.66, 2.66, 2.66]}, "guest's distance from the site, Å": 0.0, "largest move of a host atom, Å": 0.11, "strain energy of the fixed cell, eV": 0.02, "atoms around the guest (x y z from it, Å)": "Co -1.39 -1.39 -1.38; Co 1.39 1.39 -1.38; Co -1.39 1.39 1.40; Co 1.39 -1.39 1.40; Si 0.00 0.00 -2.71; Si 0.00 -2.72 0.00; Si -2.72 0.00 0.00; Si 2.72 0.00 0.01; Si 0.00 2.72 0.01; Si 0.00 0.00 2.73"}}, "added, as an interstitial": {"solution energy, eV": {"r²SCAN": 2.28, "PBEsol": 1.99, "RPBE": 2.26, "optB86b-vdW": 2.27}, "agreement": "r²SCAN, PBEsol, RPBE and optB86b-vdW put it from 1.99 to 2.28 eV, a spread of 13% of r²SCAN's value.", "in r²SCAN": {"form": "The guest is on a site of Co, 0.01 Å from its centre. An atom of Co (5.9 Å from the guest) lies off the sites, 2.4 Å from an atom of Si.", "guest's nearest atoms' distances, Å": {"Si": [2.49, 2.5, 2.5, 2.51, 2.51, 2.51, 2.51, 2.51]}, "guest's Bader charge, e": -0.97, "guest's Bader volume, Å³": 18.3, "guest's moment, μB": 0.0, "relaxation volume, Å³": 14.4, "atoms around the guest (x y z from it, Å)": "Si 1.44 1.44 -1.43; Si 1.45 1.45 1.43; Si -1.45 -1.45 1.43; Si 1.44 -1.46 1.44; Si 1.44 -1.45 -1.44; Si -1.46 1.44 1.44; Si -1.46 1.44 -1.44; Si -1.46 -1.45 -1.44", "strain energy of the fixed cell, eV": 0.05}}}, "compared": {"Co-rich": {"lowest of these sites": {"r²SCAN": "Si site", "PBEsol": "Si site", "RPBE": "Si site", "optB86b-vdW": "Si site"}, "each route's highest saddle over the guest on its lowest site, eV": {"as an interstitial": {"r²SCAN": 2.97, "PBEsol": 2.95, "RPBE": 2.93, "optB86b-vdW": 3.11}, "by Co vacancies": {"r²SCAN": 5.03, "PBEsol": 5.57, "RPBE": 4.99, "optB86b-vdW": 5.27}, "by Si vacancies": {"r²SCAN": 2.55, "PBEsol": 2.28, "RPBE": 2.03, "optB86b-vdW": 2.23}}, "lowest of these routes": {"r²SCAN": "by Si vacancies", "PBEsol": "by Si vacancies", "RPBE": "by Si vacancies", "optB86b-vdW": "by Si vacancies"}}, "Si-rich": {"lowest of these sites": {"r²SCAN": "Co site", "PBEsol": "Co site", "RPBE": "Co site", "optB86b-vdW": "Co site"}, "each route's highest saddle over the guest on its lowest site, eV": {"as an interstitial": {"r²SCAN": 3.53, "PBEsol": 3.64, "RPBE": 3.2, "optB86b-vdW": 3.35}, "by Co vacancies": {"r²SCAN": 3.13, "PBEsol": 2.78, "RPBE": 2.78, "optB86b-vdW": 2.82}, "by Si vacancies": {"r²SCAN": 4.33, "PBEsol": 4.7, "RPBE": 3.54, "optB86b-vdW": 3.81}}, "lowest of these routes": {"r²SCAN": "by Co vacancies", "PBEsol": "by Co vacancies", "RPBE": "by Co vacancies", "optB86b-vdW": "by Co vacancies"}}}, "notes_on_the_results": {"doubts": ["The route as an interstitial has doubts, which its own record lists.", "The route by Co vacancies has doubts, which its own record lists.", "The route by Si vacancies has doubts, which its own record lists."]}, "run_times": ["r²SCAN relaxation of the perfect supercell, in our DFT code (192 atoms): 121 s on 16 vCPUs (AMD EPYC).", "r²SCAN single points at the full cutoff, on the fine mesh with a search for lower electronic states, and on the coarse mesh, in our DFT code, 10 runs (192 to 193 atoms): 891 to 2,734 s each on 32 vCPUs (AMD EPYC, AMD EPYC 9755, Intel Xeon).", "single points in PBEsol, RPBE, optB86b-vdW, in our DFT code, 3 runs (192 atoms): 211 to 448 s each on 8 vCPUs (AMD EPYC).", "relaxations of a reference crystal or molecule in each functional, in our DFT code, 8 runs (1 to 8 atoms): 6 to 29 s each on 8 vCPUs (AMD EPYC).", "a search for single sites' forms with the learned potential PET-OMat-S 1.0, which only proposes structures, 2 runs (192 atoms): 173 to 187 s each on 4 vCPUs (AMD EPYC).", "r²SCAN relaxations of one site, in our DFT code, 2 runs (192 atoms): 162 to 196 s each on 8 vCPUs (AMD EPYC).", "a search for forms and paths with the learned potential PET-OMat-S 1.0, which only proposes structures, 2 runs (193 atoms): 2,571 to 3,162 s each on 8 vCPUs (AMD EPYC).", "a stretch of the search for the lowest path, which is many r²SCAN relaxations and elastic bands, in our DFT code, 20 runs (193 atoms): 12 to 4,664 s each on 16 vCPUs (AMD EPYC, Intel Xeon).", "single points in PBEsol, RPBE, optB86b-vdW, in our DFT code (193 atoms): 3,965 s on 16 vCPUs (AMD EPYC 9755)."]}